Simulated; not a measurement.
{"formula": "Sr2CuPdO5", "space_group": "Cmc2_1", "property": "relaxed structure and formation energy", "method": {"name": "r²SCAN+U (U = 3 eV on Cu)", "program": "dft", "known_error": "On oxides, oxysalts and halides of mono- and divalent Cu in our tests, each left out of the fit of its elements' energies, it missed measured formation enthalpies by 0.02 eV per atom on average. Its competing phases and elements may have used any of our builds. Put on one zero, their energies agreed within 0.13 meV per atom in nine of ten, but about one magnetic run in fifty ended in another state."}, "notes": ["A learned potential took the relaxation's first steps, and DFT finished it. No distortion of lower symmetry was looked for, except any that an order of spins or orbitals brings, so the crystal may be unstable against one.", "The hull is built from a list of measured and predicted phases of these elements, in the same method. Most of those were relaxed by a learned potential and then loosely by DFT, which in a few left the potential's cell as it was.", "The energies of the metals with a U, and of O₂, F₂ and Cl₂, each have a shift that is fitted to measured formation enthalpies.", "A label such as Sr1 counts that element's sites, in the structure's order.", "Our list of phases has no other structure of this formula, so none was compared.", "Its gap is called direct or indirect in the zone of the magnetic cell, which is twice as large as the crystal's primitive cell and folds its bands.", "In our tests on ten oxides and oxychlorides of divalent Cu, the gap in r²SCAN with a U missed measured ones by 0.4 eV on average, and was from 1.0 too narrow to 0.4 too wide.", "r²SCAN+U can choose the wrong magnetic order, or give one to a crystal that really has none.", "Where Cu is beyond divalent, the gap and the moments can be false: r²SCAN with a U gave both to LaCuO₃, whose films are paramagnetic metals (Wang et al., arXiv:2504.07369, 2025)."], "caution": "Some of these results are doubtful; see the notes after them.", "values": {"formation_energy_eV_per_atom": -1.778, "energy_above_hull_meV_per_atom": 74, "band_gap_eV": 0.37, "gap_is_direct": false, "least_direct_gap_eV": 0.53, "density_g_per_cm3": 6.0, "volume_Å3_per_atom": 13.07, "magnetic_order": "antiferromagnetic", "kind_of_order_is_decided_in_this_method": true, "net_moment_μB_per_formula_unit": 0.0, "dimensions_of_bonding": 3, "is_polar": true, "nearest_neighbours_Å": {"Cu–O": 1.82, "Pd–O": 2.0, "Sr–O": 2.5}, "neighbours": {"Sr1": "9 O (7 at 2.50 to 2.74 and 2 at 3.21 to 3.28 Å), 1 Pd at 3.27 Å and 2 Cu at 3.30 Å", "Sr2": "8 O at 2.50 to 2.71 Å", "Cu": "5 O (3 at 1.82 to 1.88 and 2 at 2.65 to 2.81 Å) [2 more O at 2.99 to 3.07 Å]", "Pd": "6 O (1 at 2.00 and 5 at 2.09 Å) [PdO₆ octahedron, angles 74 to 107°]", "O1": "2 Cu at 1.82 Å (134° apart), 1 Pd at 2.09 Å and 3 Sr (1 at 2.71, 1 at 3.21 and 1 at 3.28 Å)", "O2": "2 Pd at 2.09 Å (107° apart) and 3 Sr (1 at 2.52 and 2 at 2.67 Å)", "O3": "2 Pd at 2.09 Å (106° apart), 3 Sr (1 at 2.57 and 2 at 2.74 Å) and 1 Cu at 2.65 Å", "O4": "1 Pd at 2.00 Å, 4 Sr (2 at 2.56 and 2 at 2.58 Å) and 1 Cu at 2.81 Å", "O5": "1 Cu at 1.88 Å and 4 Sr at 2.50 Å"}, "shortest_distances_of_other_pairs_Å": {"Cu–Pd": 3.07, "Sr–Pd": 3.14, "Sr–Sr": 3.34, "Cu–Cu": 3.34, "Pd–Pd": 3.34}, "lowest_mixture_of_other_formulas": [{"formula": "Sr7Pd4O15", "space_group": "Pc", "share_of_atoms": 0.642, "formation_energy_eV_per_atom": -2.07, "structure_is_by_analogy": true}, {"formula": "CuO", "space_group": "C2/c", "share_of_atoms": 0.222, "formation_energy_eV_per_atom": -0.813, "structure_is_from": "the Materials Project"}, {"formula": "Sr4PdO6", "space_group": "R-3c", "share_of_atoms": 0.136, "formation_energy_eV_per_atom": -2.522, "structure_is_from": "the Materials Project"}], "energy_above_that_mixture_meV_per_atom": 74}, "structure": {"cell": {"a": 3.343, "b": 14.705, "c": 9.575}, "sites": [["Sr", "4a", 0, 0.119, 0], ["Sr", "4a", 0, 0.1211, 0.3981], ["Cu", "4a", 0, 0.4581, 0.2275], ["Pd", "4a", 0, 0.2157, 0.6922], ["O", "4a", 0, 0.0744, 0.6716], ["O", "4a", 0, 0.2858, 0.062], ["O", "4a", 0, 0.289, 0.3232], ["O", "4a", 0, 0.3518, 0.6971], ["O", "4a", 0, 0.4949, 0.4154]], "relaxed_in": "r²SCAN+U (U = 3 eV on Cu)", "before_relaxation": {"source": "a calculated one from the Alexandria database", "space_group": "Cmc2_1", "cell": {"a": 3.323, "b": 15.015, "c": 9.781}, "sites": [["Sr", "4a", 0, 0.1189, 0], ["Sr", "4a", 0, 0.1236, 0.3948], ["Cu", "4a", 0, 0.4588, 0.2303], ["Pd", "4a", 0, 0.217, 0.6874], ["O", "4a", 0, 0.0779, 0.6625], ["O", "4a", 0, 0.2825, 0.0558], ["O", "4a", 0, 0.2892, 0.3199], ["O", "4a", 0, 0.3538, 0.6948], ["O", "4a", 0, 0.496, 0.413]]}}, "notes_on_the_results": {"notes": ["Through its 9 O, Sr1 shares faces with 3 Sr, 2 Cu and 1 Pd, edges with 3 Sr, 2 Cu and 2 Pd, and corners with 7 Sr and 3 Pd. Through its 8 O, Sr2 shares faces with 3 Sr and 1 Pd, edges with 3 Sr, 2 Cu and 2 Pd, and corners with 5 Sr, 3 Cu and 2 Pd. Through its 5 O, Cu shares faces with 2 Sr, edges with 4 Sr and 2 Pd, and corners with 3 Sr, 2 Cu (Cu–O–Cu 134°) and 1 Pd. Through its 6 O, Pd shares faces with 2 Sr, edges with 4 Sr, 2 Cu and 2 Pd, and corners with 5 Sr and 1 Cu.", "The formation energy is relative to fcc Sr (ferromagnetic in r²SCAN, unlike the real metal; the moments lower that metal by about 8 meV per Sr atom), Cu's fitted energy, fcc Pd (ferromagnetic in r²SCAN, unlike the real metal; the moments lower that metal by about 10 meV per Pd atom) and O₂'s fitted energy.", "Occupations of the d shells' natural orbitals, out of 1 for each spin, with U = 3 eV on Cu: Cu, majority 1.00, 0.99 × 3, 0.98 and minority 1.00, 0.99 × 2, 0.97, 0.42.", "The electrons with a U may settle in several states, and this is the lowest that a search found in this cell."]}, "run_times": {"relaxation_and_ground_state": ["The learned potential PET-MAD, first guess at the structure, which DFT may not use (18 atoms): 10 s on 4 vCPUs (AMD EPYC).", "r²SCAN+U single point, 6 runs: from 18 s (18 atoms, 80 k-points, light settings) to 35 s (18 atoms, 80 k-points, spin-polarised, light settings) on 4 vCPUs (AMD EPYC), summing to 2.8 min.", "r²SCAN+U single point, 14 runs (spin-polarised): from 15 s (18 atoms, 80 k-points, light settings) to 1.7 min (72 atoms, 36 k-points, light settings) on 16 vCPUs (AMD EPYC), summing to 9.1 min.", "r²SCAN+U search for the lowest filling of the orbitals, 2 runs (spin-polarised, light settings): 29 s (18 atoms, 10 k-points) and 46 s (36 atoms, 6 k-points) on 4 vCPUs (AMD EPYC).", "r²SCAN+U relaxation, 2 runs (spin-polarised): 30 s (18 atoms, 80 k-points, 6 steps) and 50 s (36 atoms, 40 k-points, 5 steps) on 16 vCPUs (AMD EPYC).", "r²SCAN+U single point with band energies, 3 runs (36 atoms, 90 k-points, spin-polarised): from 79 s (bands at 30 k-points) to 2.5 min (bands at 97 k-points) on 16 vCPUs (AMD EPYC), summing to 5.7 min.", "Together these used 4.6 vCPU-hours."]}}